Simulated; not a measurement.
{"material": "amorphous Si₀.₇Ba₀.₃O₁.₇ on GaN", "family": "amorphous insulators on GaN and silicon carbide", "design": {"channel": "GaN", "host": "Si", "guest": "Ba", "share": 0.3, "nitrogen": 0}, "what": "one cell of amorphous Si₀.₇Ba₀.₃O₁.₇", "formula": "Ba12O68Si28", "method": "Quenched from the melt with the learned potential PET-MAD, which also gave the vibrations, and relaxed with its cell in r²SCAN (our DFT code). The gap with vibrations is from one snapshot, so its difference from the gap at rest is noisy. A gap is at Γ. It passes over one filled level for every 20 anions, and up to as many empty ones that are spread over fewer than ten atoms. The optical permittivity is from r²SCAN in VASP.", "check_against_measurements": {"summary": "Barriers for holes were compared with 18 photoemission values from three groups, mostly of simple oxides on GaN. A change of insulator within one group's values was 0.63 eV off, against 1.03 eV for predicting no change, but among the metal oxides alone it was hardly better than predicting no change. Barriers for electrons failed the same check (1.6 eV off, no better than no change), and oxynitrides, the interface's own dipole and the other properties are unchecked.", "properties": {"barrier for holes": {"bar": "missed, with an error in a change of 0.63 eV, where 0.5 was allowed and predicting no change gives 1.03", "least_change_taken_as_resolved": "0.65 eV"}}, "failed": {"barrier for electrons": "an error in a change of 1.63 eV, against a bar of 0.50 and 1.60 for predicting no change"}}, "known_limit": "Against 12 measured cases on GaN and SiC, ten of this method's conduction edges were within about 0.8 eV, as often high as low. MgO's was about 3 eV too low, and that of an oxide of Al and Ti 1.5 eV too high. So a change in the barrier for electrons between insulators was no better than predicting none.", "caveats": ["By our own rule, a cell is partly crystallised if its cations' strongest Bragg peak is over half a perfect crystal's. Glassy ones have 0.15 to 0.4 of it, and some lie between.", "The hybrid's gaps of these glasses can miss those of real films by about 2 eV either way. Silica's is 9.9 eV against a measured 8.9 (Afanas'ev and Stesmans, 2000), and MgO's barriers on GaN are 2.3 eV for holes and 0.1 for electrons, against a measured 1.2 and 2.8 (Supardan and colleagues, 2019)."], "quench_ps": 13.8, "partly_crystallised": false, "density_g_cm3": 3.411, "optical_permittivity_zz": 2.481, "gap_ev": {"r2scan": 4.681, "hse06": 5.701, "dielectric_dependent_pbe0": 7.904, "dielectric_dependent_pbe0_with_vibrations": 7.664}, "cations": {"Ba": {"anions_around": 6.25, "median_bond_angstrom": 2.786}, "Si": {"anions_around": 4.0, "median_bond_angstrom": 1.626}}, "largest_force_left_ev_angstrom": 0.034, "structure_from_learned_potential": {"lattice_angstrom": [[11.949, 0.0, 0.0], [0.0, 11.949, 0.0], [0.0, 0.0, 11.949]], "sites_fractional": [["O", 0.9199, 0.1365, 0.5285], ["Ba", 0.1144, 0.9537, 0.6975], ["O", 0.733, 0.3058, 0.0205], ["O", 0.7019, 0.4839, 0.6627], ["Si", 0.7207, 0.6401, 0.9739], ["Ba", 0.7289, 0.3942, 0.2967], ["O", 0.3658, 0.4957, 0.9843], ["O", 0.8573, 0.9846, 0.3882], ["Ba", 0.2042, 0.2652, 0.4143], ["O", 0.9716, 0.539, 0.3562], ["O", 0.0741, 0.7229, 0.2735], ["Si", 0.427, 0.8743, 0.8056], ["Si", 0.8239, 0.7697, 0.7786], ["O", 0.2262, 0.9308, 0.1813], ["O", 0.9292, 0.849, 0.7788], ["O", 0.9996, 0.1035, 0.1333], ["Si", 0.1705, 0.6115, 0.5368], ["Si", 0.4637, 0.3287, 0.2521], ["O", 0.6854, 0.0325, 0.6736], ["O", 0.5773, 0.1427, 0.0018], ["O", 0.5528, 0.3185, 0.143], ["O", 0.037, 0.1186, 0.347], ["O", 0.6806, 0.3278, 0.5026], ["O", 0.4504, 0.7399, 0.8389], ["O", 0.049, 0.9493, 0.4903], ["Si", 0.3368, 0.2001, 0.8173], ["Si", 0.0409, 0.4322, 0.9109], ["O", 0.36, 0.2798, 0.551], ["O", 0.8125, 0.6852, 0.6659], ["O", 0.3467, 0.3344, 0.8262], ["O", 0.4302, 0.8387, 0.2329], ["O", 0.1092, 0.5087, 0.1976], ["O", 0.6482, 0.8507, 0.5494], ["Si", 0.4506, 0.1048, 0.3672], ["Si", 0.5968, 0.279, 0.022], ["Si", 0.9677, 0.178, 0.2393], ["O", 0.7051, 0.8411, 0.7722], ["O", 0.0766, 0.2369, 0.6389], ["O", 0.0457, 0.5486, 0.5627], ["O", 0.0576, 0.2929, 0.2306], ["Si", 0.4254, 0.4255, 0.89], ["O", 0.8568, 0.3138, 0.6422], ["Si", 0.582, 0.7541, 0.4733], ["Si", 0.3404, 0.8809, 0.1311], ["O", 0.4103, 0.9988, 0.0881], ["O", 0.2591, 0.0763, 0.5648], ["O", 0.8381, 0.802, 0.2112], ["O", 0.9043, 0.4126, 0.1335], ["Si", 0.8236, 0.4098, 0.0209], ["Ba", 0.3636, 0.5888, 0.1671], ["O", 0.2956, 0.8829, 0.7954], ["Si", 0.3694, 0.1495, 0.5863], ["Si", 0.9679, 0.4805, 0.4789], ["Ba", 0.2251, 0.147, 0.1264], ["O", 0.6085, 0.6024, 0.9096], ["O", 0.5111, 0.2213, 0.3273], ["Si", 0.5267, 0.6335, 0.8096], ["Si", 0.0874, 0.5958, 0.3027], ["O", 0.0912, 0.3724, 0.0271], ["Si", 0.6342, 0.9102, 0.674], ["O", 0.2634, 0.5513, 0.6097], ["O", 0.6882, 0.7297, 0.066], ["Si", 0.7508, 0.8424, 0.1176], ["Si", 0.763, 0.3935, 0.5812], ["O", 0.3728, 0.1453, 0.9376], ["O", 0.7557, 0.5248, 0.0373], ["O", 0.5367, 0.0048, 0.3292], ["Si", 0.555, 0.8863, 0.2646], ["Ba", 0.6985, 0.1053, 0.472], ["O", 0.3229, 0.7737, 0.0546], ["O", 0.3347, 0.3197, 0.2211], ["Ba", 0.0175, 0.8761, 0.115], ["O", 0.9934, 0.1343, 0.8152], ["O", 0.1569, 0.7422, 0.5559], ["O", 0.8132, 0.6836, 0.8857], ["Si", 0.0413, 0.3996, 0.149], ["Ba", 0.2539, 0.8892, 0.4202], ["Si", 0.9604, 0.2557, 0.5747], ["Ba", 0.4497, 0.4808, 0.5395], ["Ba", 0.2363, 0.6516, 0.8187], ["Si", 0.0842, 0.2219, 0.7767], ["O", 0.9038, 0.406, 0.9145], ["O", 0.5891, 0.6585, 0.6931], ["O", 0.5002, 0.8962, 0.6937], ["O", 0.0863, 0.3511, 0.814], ["Ba", 0.8047, 0.0498, 0.8664], ["O", 0.073, 0.5584, 0.9013], ["O", 0.6393, 0.9106, 0.1635], ["Si", 0.4691, 0.0572, 0.9809], ["O", 0.8469, 0.2203, 0.2759], ["O", 0.4104, 0.1453, 0.7191], ["O", 0.669, 0.6428, 0.498], ["O", 0.1863, 0.5743, 0.3977], ["Ba", 0.8821, 0.7791, 0.4147], ["O", 0.4994, 0.4444, 0.3109], ["O", 0.4543, 0.5185, 0.7886], ["O", 0.5375, 0.3534, 0.9258], ["O", 0.3256, 0.0948, 0.3271], ["Si", 0.9678, 0.0398, 0.437], ["O", 0.2062, 0.1667, 0.8045], ["O", 0.6162, 0.7962, 0.3467], ["Si", 0.7015, 0.6173, 0.6294], ["O", 0.9956, 0.346, 0.4752], ["O", 0.8143, 0.9131, 0.0236], ["O", 0.8352, 0.4838, 0.5037], ["O", 0.4557, 0.7214, 0.4835], ["O", 0.4942, 0.9581, 0.8943], ["O", 0.4691, 0.096, 0.504]]}, "structure_after_r2scan": {"lattice_angstrom": [[11.971, -0.234, -0.336], [-0.234, 11.508, -0.062], [-0.336, -0.062, 12.462]], "sites_fractional": [["O", 0.9268, 0.1316, 0.535], ["Ba", 0.1182, 0.9398, 0.6845], ["O", 0.7323, 0.3165, 0.0357], ["O", 0.6948, 0.4793, 0.6428], ["Si", 0.7328, 0.6514, 0.9628], ["Ba", 0.7377, 0.3884, 0.2881], ["O", 0.3637, 0.4912, 0.9687], ["O", 0.8366, 0.9839, 0.3941], ["Ba", 0.1982, 0.2635, 0.4172], ["O", 0.9783, 0.5381, 0.3637], ["O", 0.0734, 0.733, 0.2886], ["Si", 0.4342, 0.8681, 0.8078], ["Si", 0.8256, 0.7816, 0.7775], ["O", 0.2256, 0.9199, 0.1638], ["O", 0.9292, 0.8684, 0.7727], ["O", 0.008, 0.0921, 0.1442], ["Si", 0.1822, 0.6221, 0.5486], ["Si", 0.4662, 0.3345, 0.25], ["O", 0.6777, 0.048, 0.681], ["O", 0.5768, 0.1413, 0.0105], ["O", 0.5534, 0.3164, 0.1483], ["O", 0.0254, 0.1121, 0.3539], ["O", 0.6906, 0.326, 0.4795], ["O", 0.4638, 0.7314, 0.8377], ["O", 0.0308, 0.9324, 0.4836], ["Si", 0.3357, 0.1821, 0.8057], ["Si", 0.0506, 0.4261, 0.9356], ["O", 0.3648, 0.2804, 0.5465], ["O", 0.8081, 0.6843, 0.6771], ["O", 0.3513, 0.3204, 0.8178], ["O", 0.4268, 0.8267, 0.2205], ["O", 0.1188, 0.5149, 0.218], ["O", 0.6353, 0.8652, 0.5532], ["Si", 0.4408, 0.1054, 0.3637], ["Si", 0.5968, 0.2819, 0.0323], ["Si", 0.9682, 0.1691, 0.2413], ["O", 0.7044, 0.8466, 0.7678], ["O", 0.0713, 0.2577, 0.658], ["O", 0.0535, 0.5612, 0.5667], ["O", 0.0591, 0.2911, 0.2415], ["Si", 0.4269, 0.4181, 0.8849], ["O", 0.8528, 0.3157, 0.6347], ["Si", 0.5762, 0.7621, 0.4723], ["Si", 0.3375, 0.87, 0.119], ["O", 0.4087, 0.9912, 0.0785], ["O", 0.2468, 0.0773, 0.5482], ["O", 0.8281, 0.7956, 0.2006], ["O", 0.9136, 0.4233, 0.1413], ["Si", 0.8336, 0.4164, 0.0287], ["Ba", 0.3555, 0.572, 0.1547], ["O", 0.3029, 0.8753, 0.8018], ["Si", 0.3647, 0.1449, 0.5771], ["Si", 0.9726, 0.4874, 0.4847], ["Ba", 0.2256, 0.1465, 0.1191], ["O", 0.6361, 0.5949, 0.8819], ["O", 0.5037, 0.2273, 0.3301], ["Si", 0.5357, 0.626, 0.7997], ["Si", 0.0934, 0.603, 0.3187], ["O", 0.1003, 0.3716, 0.052], ["Si", 0.6282, 0.9185, 0.677], ["O", 0.2718, 0.5548, 0.6187], ["O", 0.6784, 0.7373, 0.0445], ["Si", 0.74, 0.8491, 0.1139], ["Si", 0.7647, 0.3969, 0.5668], ["O", 0.3753, 0.1286, 0.9217], ["O", 0.7806, 0.5418, 0.0289], ["O", 0.5246, 0.0065, 0.3229], ["Si", 0.5487, 0.8848, 0.2625], ["Ba", 0.6902, 0.0996, 0.4815], ["O", 0.3176, 0.76, 0.0414], ["O", 0.3373, 0.3274, 0.2099], ["Ba", 0.0088, 0.8635, 0.1075], ["O", 0.9895, 0.1359, 0.819], ["O", 0.1759, 0.7577, 0.5664], ["O", 0.828, 0.7102, 0.8914], ["Si", 0.0475, 0.4019, 0.1644], ["Ba", 0.2329, 0.8874, 0.4033], ["Si", 0.9602, 0.2591, 0.5819], ["Ba", 0.4468, 0.4918, 0.5316], ["Ba", 0.2446, 0.6453, 0.8392], ["Si", 0.0858, 0.2216, 0.7857], ["O", 0.9136, 0.3893, 0.9332], ["O", 0.581, 0.6529, 0.6822], ["O", 0.4973, 0.8959, 0.699], ["O", 0.1051, 0.3454, 0.8475], ["Ba", 0.8019, 0.0621, 0.871], ["O", 0.0779, 0.5597, 0.9294], ["O", 0.6324, 0.9074, 0.1686], ["Si", 0.4708, 0.0491, 0.9789], ["O", 0.8473, 0.213, 0.2598], ["O", 0.4007, 0.131, 0.7068], ["O", 0.6663, 0.654, 0.501], ["O", 0.1921, 0.5865, 0.414], ["Ba", 0.8645, 0.7702, 0.3964], ["O", 0.507, 0.457, 0.3029], ["O", 0.4604, 0.5063, 0.7866], ["O", 0.5371, 0.3536, 0.9366], ["O", 0.3142, 0.0963, 0.3207], ["Si", 0.9555, 0.0339, 0.4399], ["O", 0.2027, 0.1513, 0.7929], ["O", 0.6121, 0.8032, 0.3519], ["Si", 0.6955, 0.6202, 0.6268], ["O", 0.9948, 0.3478, 0.4839], ["O", 0.8035, 0.9326, 0.034], ["O", 0.8416, 0.497, 0.5058], ["O", 0.4505, 0.7215, 0.4741], ["O", 0.5075, 0.9504, 0.8985], ["O", 0.4575, 0.0886, 0.4959]]}, "run_times": ["r²SCAN and HSE06 on the channel's crystal in our DFT code (4 atoms): 11 s on 16 vCPUs (Intel Xeon).", "melt, quench and vibrations of the glass with PET-MAD, 6 runs (108 atoms): 2,152 to 2,339 s each on 4 vCPUs (AMD EPYC).", "r²SCAN relaxation of the glass in our DFT code, 6 runs (108 atoms): 234 to 599 s each on 16 vCPUs (AMD EPYC).", "levels of the glass in our DFT code, once with HSE06 and twice with dielectric-dependent PBE0, 6 runs (108 atoms): 282 to 669 s each on 16 vCPUs (AMD EPYC, Intel Xeon).", "melt and quench of the insulator on the channel with PET-MAD, 10 runs (293 atoms): 601 to 5,399 s each on 16 vCPUs (AMD EPYC, Intel Xeon).", "r²SCAN relaxation of the stack in our DFT code, 10 runs (383 atoms): 411 to 1,844 s each on 16 vCPUs (AMD EPYC, Intel Xeon)."]}